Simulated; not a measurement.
{"formula": "Rb3K3MnBr8", "space_group": "R-3m", "property": "refractive index and optical absorption", "method": {"name": "r²SCAN+U+rVV10 by independent particles, moved to HSE06's gap, without excitons, local fields, phonons or spin–orbit coupling", "program": "dft", "known_error": "We have no test on magnets, and in our tests on 54 other crystals with direct gaps over 1.2 eV, it missed the refractive index measured below the gap by 3% on average."}, "notes": ["In a magnet one shift for all transitions is crude, and those within an ion's own shell, which colour many such crystals, are missing.", "The onsets share the error of HSE06's gap. We have no test on such salts of divalent manganese, and in our tests on ten ionic halides without moments, to which it gave 4 to 6 eV, HSE06 was 1.1 to 2.6 eV narrower than the measured band gap.", "The remaining notes are on the crystal's structure and ground state.", "In our tests on five chlorides and bromides, the gap in r²SCAN with a U was up to 1.5 eV too narrow.", "r²SCAN+U+rVV10 can choose the wrong magnetic order, or give one to a crystal that really has none."], "caution": "The crystal's structure or ground state is in some doubt; see the notes after the results.", "values": {"refractive_index_at_long_wavelengths": 1.62, "electronic_permittivity": 2.62, "refractive_index_at_589_nm": 1.64, "refractive_index_at_589_nm_by_polarisation": {"across c": 1.64, "along c": 1.65}, "birefringence_at_long_wavelengths": 0.004, "birefringence_at_589_nm": 0.004, "abbe_number": 36, "onset_of_direct_absorption_at_1_per_μm_eV": 5.26, "onset_above_band_gap_eV": 0.7, "onset_of_direct_absorption_at_10_per_μm_eV": 5.97, "direct_absorption_at_589_nm_per_μm": 0, "efficiency_of_an_ideal_solar_cell_0.5_μm_thick_by_direct_absorption_percent": 0.0}, "structure": {"cell": {"a": 9.217, "c": 23.373}, "sites": [["Rb", "9d", 0.5, 0, 0.5], ["K", "9e", 0.5, 0, 0], ["Mn", "3a", 0, 0, 0], ["Br", "6c", 0, 0, 0.2546], ["Br", "18h", 0.1414, 0.8586, 0.0672]], "relaxed_in": "r²SCAN+U+rVV10 (U = 1.7 eV on Mn)", "starting_structure": "a calculated one from the Alexandria database"}, "ground_state": {"method": "r²SCAN+U+rVV10", "program": "dft", "energy_above_hull_meV_per_atom": 34, "magnetic_order": "ferromagnetic", "kind_of_order_is_decided_in_this_method": false}, "notes_on_the_results": {"notes": ["Every transition is moved up by 0.70 eV, which makes the least direct gap 4.59 eV, as in HSE06. The band gap in HSE06 is 4.57 eV, and without phonons nothing is absorbed between the two.", "The transition across r²SCAN+U+rVV10's least direct gap, at Γ, is forbidden or nearly so: its Kane energy 2|p|²/m is under 0.01 eV. The first transition at that point whose mean Kane energy is 1 eV or more lies 0.65 eV higher.", "Direct absorption that is under 1 per μm, but can still matter in a thick piece, begins at the least direct gap of 4.59 eV.", "The polarisations' onsets lie close together: their spread, from where one reaches 1 per μm to where all do, is 0.01 eV.", "Up to 12 eV, the mean ε₂, smoothed by 0.1 eV, has peaks of 1.6 at 6.4 eV, 3.5 at 8.8 eV and 3.7 at 10.6 eV.", "The remaining notes are on the crystal's structure and ground state.", "The magnetic order is undecided, since the lowest states are too close to rank with confidence. The spins lie 9.2 Å or more apart and hardly couple, so they would be paramagnetic at all but the lowest temperatures.", "The gap depends on the order: in r²SCAN+U+rVV10 and on the same k-points, another state, with opposed spins and no net moment, has a gap that is 0.14 eV wider."]}, "run_times": {"this_property": ["HSE06 single point (15 atoms, 2×2×2 k-mesh, spin-polarised): 26 s on 16 vCPUs (Intel Xeon).", "r²SCAN+U+rVV10 single point with independent-particle optics (15 atoms, 4×4×4 k-mesh, 167 bands, k·p interpolation between the k-points, spin-polarised): 29 s on 16 vCPUs (AMD EPYC).", "r²SCAN+U+rVV10 single point with independent-particle optics (15 atoms, 4×4×4 k-mesh, 1 k-point for the optics, 50 empty bands, spin-polarised): 57 s on 16 vCPUs (Intel Xeon).", "Together these used 30 vCPU-minutes."]}}